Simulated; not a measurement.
{"formula": "YB", "space_group": "Pnma", "property": "surface energy and work function", "of": {"face": "(0 0 1)", "termination": "half a plane of Y, with half a plane of Y at 0.73 Å and B at 2.00 Å beneath it as cut"}, "method": {"name": "r²SCAN on a slab", "program": "dft"}, "notes": ["The cut isn't flat, but goes round some atoms.", "The cut breaks 18.4 Y–B (2.73 to 2.91 Å) and 18.4 Y–Y (3.30 to 3.44 Å) bonds per nm², for the two new faces together.", "The slab is bare and stoichiometric. A learned potential (PET-OMat) chose its cut and starting positions, from which r²SCAN relaxed it, with its middle held."], "caution": "Some of these results are doubtful; see the notes after them.", "structure": {"cell": {"a": 7.482, "b": 5.824, "c": 6.731}, "sites": [["Y", "4c", 0.0944, 0.25, 0.1944], ["Y", "4c", 0.1972, 0.25, 0.6965], ["B", "8d", 0.0812, 0.6027, 0.4923]], "relaxed_in": "r²SCAN", "starting_structure": "a calculated one from the Alexandria database", "slab": {"atoms": 32, "thickness_A": 13.5, "surface_cell": {"a": 5.82, "b": 7.48, "gamma": 90.0}}}, "values": {"surface_energy_J_per_m2": null, "work_function_eV": null}, "ground_state": {"method": "r²SCAN", "program": "dft", "energy_above_hull_meV_per_atom": 52, "magnetic_order": "antiferromagnetic"}, "notes_on_the_results": {"notes": ["More than 3.5 Å below the face, neighbouring atoms move 0.6 Å against each other as the slab relaxes, so it may no longer be a piece of this crystal. So its figures are unreliable, and none is given as a value.", "The remaining notes are on the crystal's structure and ground state.", "Another structure of this formula, one from Alexandria in space group Cmcm, lies 34 meV per atom below the crystal.", "Only some starts reach its moments, and DFT often gives such a metal moments that the real one lacks, so this one's may not be real."], "on_the_method": {"known_error": "None applies, since it gives no value."}}, "run_times": {"this_property": ["The learned potential PET-OMat, first guess at the structure, which DFT may not use (16 atoms): 10 s on 4 vCPUs (Intel Xeon).", "The learned potential PET-OMat, screening and relaxations of candidate slabs, 3 runs (at most 96 atoms): from 73 s (1 face) to 9.9 min (15 faces) on 16 vCPUs, summing to 13 min.", "r²SCAN relaxation in a fixed cell, 4 runs (spin-polarised, cell with vacuum): from 4.7 min (32 atoms, 35 k-points, 5 steps) to 7.8 min (48 atoms, 28 k-points, 6 steps) on 16 vCPUs (Intel Xeon), summing to 24 min.", "r²SCAN single point, 6 runs (spin-polarised): from 2.4 min (16 atoms, 810 k-points) to 10 min (32 atoms, 80 k-points, cell with vacuum) on 16 vCPUs (Intel Xeon), summing to 34 min.", "Together these used 19 vCPU-hours.", "These runs were for 3 cuts of its faces together."]}}